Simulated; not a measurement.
{"material": "amorphous Y₀.₉Al₀.₁O₁.₅ on Si", "family": "amorphous insulators on silicon, germanium and other cubic channels", "design": {"channel": "Si", "host": "Y", "guest": "Al", "share": 0.1, "nitrogen": 0}, "what": "one periodic stack of amorphous Y₀.₉Al₀.₁O₁.₅ and Si(001), with two interfaces", "formula": "Al4Y40O82Si88", "method": "A stack is periodic, with two abrupt interfaces on Si(001), and has no native oxide, interlayer, hydrogen or fixed charge. The insulator has just enough extra anions to take the electrons of the faces' cut bonds. The insulator was melted and quenched between the faces by the learned potential PET-MAD, with every mass set to 25 u, under restraints that keep the channel whole, its back bonds free of anions, the anions apart and the film unpolarised. Then r²SCAN relaxed it for up to about eight steps at one k-point, with the channel's inner planes held, and lined up the two sides by the potentials at their atoms. The insulator's edges are medians over 6 cells of the glass alone, which PET-MAD quenched and r²SCAN relaxed. They are from PBE0 with 1/ε∞ of exact exchange, in one snapshot of PET-MAD's zero-point and 300 K vibrations. The channel's edges are HSE06's at r²SCAN's lattice, with the valence edge raised as spin–orbit coupling raises r²SCAN's. The code is our DFT code, but for the channel's lattice and spin–orbit shift and the glass's ε∞, which are VASP's.", "check_against_measurements": {"summary": "This method failed its check, against internal photoemission from one group on 12 channels and photoemission from seven groups on silicon. Between channels, a change in the insulator's conduction edge over the channel's valence edge was 0.68 eV off (root mean square), where 0.5 was allowed and predicting no change gives 0.70. A change of insulator was 0.69 eV off for electrons, against 0.64, and 0.87 for holes, against 0.92. Without silica, both were about twice as far off as predicting no change. Against internal photoemission, the conduction edges of insulators other than silica lay 0.5 eV too low on silicon, on average, and 0.5 eV too high on germanium. Barriers for holes were 0.7 eV too high on average, and Al₂O₃'s and HfO₂'s on silicon 0.9 to 2.3 eV too high. Nine of the alloy channels weren't compared, SiGe among them. The channel's gap, which the barrier for electrons subtracts, is unchecked, as are the density, the permittivity and the bonds.", "properties": {}}, "caveats": ["The potential feels no long-range field, and it sets where the ions near the interface end up, and so the interface's dipole. Melting eight pairs again in r²SCAN moved their mean barriers by up to 0.7 eV, and the standard errors leave that out.", "A stack has a gap if r²SCAN gives it over 0.3 eV at its one k-point. The others are averaged in, and the mean is unsound if they are the majority.", "By our own rule, a cell is partly crystallised if its cations' strongest Bragg peak is over half a perfect crystal's. Glassy ones have 0.15 to 0.4 of it, and some lie between.", "The hybrid's gaps of these glasses can miss those of real films by about 2 eV either way. Silica's is 9.9 eV against a measured 8.9 (Afanas'ev and Stesmans, 2000)."], "against_photoemission": "This very pair wasn't compared. In the check's Y₂O₃ on Si, the insulator's conduction edge over the channel's valence edge is 0.13 eV below the median of 2 series of measurements (whose values span 0.4 eV), and the barrier for holes is 0.14 eV below the median of 2 series of measurements (whose values span 0.8 eV). This design may miss by another amount.", "this_stack": {"electron_barrier_ev": 1.425, "hole_barrier_ev": 3.303, "r2scan_gap_at_one_k_point_ev": 1.165}, "mean_of_all_stacks": {"electron_barrier_ev": 1.835, "hole_barrier_ev": 2.892, "percent_with_a_gap": 100.0}, "partly_crystallised": false, "strongest_bragg_peak_of_the_cations": 0.243, "mean_atom_of_the_channel_faces": {"bonds_to_insulator_anions": 2.0, "bonds_to_insulator_cations": 0.0, "bonds_along_the_face": 0.0, "share_with_under_four_bonds": 0.0}, "largest_force_left_ev_angstrom": 0.079, "quench_ps": 13.8, "structure_from_learned_potential": {"lattice_angstrom": [[10.88, 0.0, 0.0], [0.0, 10.88, 0.0], [0.0, 0.0, 31.689]], "sites_fractional": [["Si", 0.0206, 0.0161, 0.4344], ["Si", 0.2209, 0.231, 0.4299], ["Si", 0.9843, 0.48, 0.4294], ["Si", 0.2745, 0.77, 0.4275], ["Si", 0.4763, 0.9816, 0.4347], ["Si", 0.7751, 0.2726, 0.4293], ["Si", 0.5243, 0.512, 0.424], ["Si", 0.7202, 0.7373, 0.4375], ["Si", 0.1214, 0.3731, 0.3848], ["Si", 0.3728, 0.1245, 0.39], ["Si", 0.1268, 0.8791, 0.3881], ["Si", 0.3782, 0.6253, 0.3844], ["Si", 0.6337, 0.3717, 0.3839], ["Si", 0.8782, 0.1214, 0.3892], ["Si", 0.6217, 0.8783, 0.3907], ["Si", 0.8738, 0.6335, 0.3923], ["Si", 0.9971, 0.2459, 0.3431], ["Si", 0.2514, 0.0018, 0.3441], ["Si", 0.9999, 0.7514, 0.346], ["Si", 0.2495, 0.4993, 0.3432], ["Si", 0.4985, 0.2477, 0.3448], ["Si", 0.7497, 0.9994, 0.346], ["Si", 0.5038, 0.7539, 0.3435], ["Si", 0.7552, 0.5068, 0.3441], ["Si", 0.125, 0.125, 0.3004], ["Si", 0.375, 0.375, 0.3004], ["Si", 0.125, 0.625, 0.3004], ["Si", 0.375, 0.875, 0.3004], ["Si", 0.625, 0.125, 0.3004], ["Si", 0.875, 0.375, 0.3004], ["Si", 0.625, 0.625, 0.3004], ["Si", 0.875, 0.875, 0.3004], ["Si", 0.0, 0.0, 0.2575], ["Si", 0.25, 0.25, 0.2575], ["Si", 0.0, 0.5, 0.2575], ["Si", 0.25, 0.75, 0.2575], ["Si", 0.5, 0.0, 0.2575], ["Si", 0.75, 0.25, 0.2575], ["Si", 0.5, 0.5, 0.2575], ["Si", 0.75, 0.75, 0.2575], ["Si", 0.125, 0.375, 0.2146], ["Si", 0.375, 0.125, 0.2146], ["Si", 0.125, 0.875, 0.2146], ["Si", 0.375, 0.625, 0.2146], ["Si", 0.625, 0.375, 0.2146], ["Si", 0.875, 0.125, 0.2146], ["Si", 0.625, 0.875, 0.2146], ["Si", 0.875, 0.625, 0.2146], ["Si", 0.0, 0.25, 0.1717], ["Si", 0.25, 0.0, 0.1717], ["Si", 0.0, 0.75, 0.1717], ["Si", 0.25, 0.5, 0.1717], ["Si", 0.5, 0.25, 0.1717], ["Si", 0.75, 0.0, 0.1717], ["Si", 0.5, 0.75, 0.1717], ["Si", 0.75, 0.5, 0.1717], ["Si", 0.125, 0.125, 0.1287], ["Si", 0.375, 0.375, 0.1287], ["Si", 0.125, 0.625, 0.1287], ["Si", 0.375, 0.875, 0.1287], ["Si", 0.625, 0.125, 0.1287], ["Si", 0.875, 0.375, 0.1287], ["Si", 0.625, 0.625, 0.1287], ["Si", 0.875, 0.875, 0.1287], ["Si", 0.0015, 0.0003, 0.0842], ["Si", 0.2505, 0.2497, 0.0854], ["Si", 0.995, 0.5054, 0.0859], ["Si", 0.2488, 0.7505, 0.0855], ["Si", 0.5027, 0.9965, 0.0873], ["Si", 0.7508, 0.2531, 0.0859], ["Si", 0.4994, 0.5015, 0.0838], ["Si", 0.7497, 0.7492, 0.0832], ["Si", 0.1248, 0.3828, 0.0449], ["Si", 0.3833, 0.1234, 0.045], ["Si", 0.1267, 0.8737, 0.0405], ["Si", 0.3736, 0.6297, 0.041], ["Si", 0.6285, 0.3769, 0.0413], ["Si", 0.8778, 0.1314, 0.0426], ["Si", 0.6211, 0.8755, 0.0413], ["Si", 0.8729, 0.6238, 0.0381], ["Si", 0.9867, 0.2802, 0.0011], ["Si", 0.281, 0.9803, 0.0021], ["Si", 0.0211, 0.7301, 0.9963], ["Si", 0.227, 0.5216, 0.9997], ["Si", 0.5239, 0.2295, 0.0008], ["Si", 0.73, 0.0247, 0.0027], ["Si", 0.4799, 0.7691, 0.9958], ["Si", 0.7648, 0.4777, 0.9936], ["O", 0.8813, 0.3754, 0.442], ["O", 0.7523, 0.5377, 0.6627], ["O", 0.3041, 0.6739, 0.8882], ["O", 0.3924, 0.6065, 0.5367], ["O", 0.22, 0.4503, 0.7749], ["Y", 0.4377, 0.0774, 0.5405], ["O", 0.6526, 0.6853, 0.5747], ["O", 0.0195, 0.3895, 0.6726], ["O", 0.5181, 0.0295, 0.4804], ["O", 0.2738, 0.7985, 0.7797], ["O", 0.4084, 0.3949, 0.8677], ["Al", 0.3638, 0.4937, 0.7543], ["O", 0.468, 0.88, 0.5626], ["O", 0.7833, 0.2756, 0.6077], ["Y", 0.6178, 0.5712, 0.5169], ["O", 0.2347, 0.2017, 0.696], ["Y", 0.035, 0.9556, 0.5441], ["Y", 0.4364, 0.1937, 0.7161], ["Y", 0.6772, 0.8818, 0.5484], ["O", 0.0954, 0.9429, 0.7133], ["Y", 0.2743, 0.5062, 0.484], ["O", 0.472, 0.4673, 0.4693], ["O", 0.1275, 0.6596, 0.6855], ["O", 0.376, 0.876, 0.9811], ["O", 0.9131, 0.1438, 0.8852], ["O", 0.8265, 0.8381, 0.8778], ["O", 0.1797, 0.4496, 0.5423], ["O", 0.3437, 0.2414, 0.5711], ["Y", 0.5727, 0.4271, 0.8247], ["Y", 0.1133, 0.8451, 0.6553], ["O", 0.1067, 0.8807, 0.8828], ["O", 0.6608, 0.9048, 0.6283], ["Y", 0.1593, 0.2447, 0.5354], ["Y", 0.5282, 0.7506, 0.6269], ["O", 0.4277, 0.934, 0.851], ["O", 0.404, 0.0122, 0.749], ["Y", 0.2808, 0.9686, 0.895], ["O", 0.8741, 0.3711, 0.9818], ["O", 0.12, 0.2792, 0.6057], ["Al", 0.2917, 0.616, 0.6651], ["O", 0.8392, 0.0432, 0.6613], ["O", 0.2585, 0.2978, 0.4743], ["O", 0.9172, 0.7897, 0.6563], ["Y", 0.9357, 0.584, 0.6822], ["Y", 0.1456, 0.6459, 0.7585], ["O", 0.7996, 0.9646, 0.9641], ["O", 0.9288, 0.2124, 0.7478], ["O", 0.6287, 0.1282, 0.987], ["O", 0.0579, 0.5232, 0.4714], ["Y", 0.196, 0.9961, 0.7678], ["Y", 0.8905, 0.991, 0.7319], ["Y", 0.302, 0.7971, 0.5316], ["Y", 0.6885, 0.6846, 0.7612], ["Y", 0.9622, 0.1741, 0.8188], ["O", 0.6292, 0.2574, 0.6936], ["Y", 0.0982, 0.3158, 0.7307], ["O", 0.9838, 0.7746, 0.9494], ["O", 0.7964, 0.3369, 0.8242], ["O", 0.5264, 0.6983, 0.9547], ["Al", 0.8228, 0.8984, 0.6324], ["O", 0.2357, 0.5007, 0.6306], ["O", 0.2382, 0.0162, 0.5352], ["Al", 0.0943, 0.429, 0.625], ["O", 0.7314, 0.0607, 0.772], ["O", 0.4201, 0.3886, 0.7198], ["O", 0.5509, 0.8166, 0.7832], ["Y", 0.0131, 0.5822, 0.5386], ["O", 0.5737, 0.7048, 0.7008], ["O", 0.975, 0.5253, 0.605], ["O", 0.8498, 0.8014, 0.7528], ["Y", 0.4373, 0.5415, 0.9175], ["Y", 0.9204, 0.8126, 0.8186], ["Y", 0.7622, 0.4855, 0.5981], ["O", 0.4547, 0.2817, 0.9598], ["O", 0.1127, 0.7647, 0.5545], ["Y", 0.4218, 0.7333, 0.8329], ["O", 0.8595, 0.9199, 0.5781], ["Y", 0.7275, 0.2658, 0.7564], ["O", 0.7218, 0.7729, 0.4877], ["O", 0.1634, 0.1885, 0.7884], ["O", 0.7147, 0.5147, 0.9477], ["Y", 0.9319, 0.9603, 0.9155], ["O", 0.3751, 0.8706, 0.4468], ["O", 0.2722, 0.4598, 0.9553], ["O", 0.1186, 0.1293, 0.4468], ["O", 0.3296, 0.6166, 0.7206], ["O", 0.7163, 0.2272, 0.4727], ["O", 0.9621, 0.1683, 0.5486], ["Y", 0.7506, 0.6562, 0.8951], ["O", 0.5922, 0.4168, 0.5618], ["Y", 0.5465, 0.0228, 0.7999], ["O", 0.2565, 0.1625, 0.8812], ["Y", 0.2618, 0.1452, 0.6311], ["O", 0.4565, 0.5587, 0.6394], ["Y", 0.6464, 0.1256, 0.6364], ["O", 0.0531, 0.3475, 0.851], ["O", 0.6353, 0.0975, 0.5631], ["Y", 0.4197, 0.8083, 0.7277], ["Y", 0.247, 0.3147, 0.8338], ["O", 0.9776, 0.9548, 0.4778], ["O", 0.0575, 0.2593, 0.9556], ["O", 0.0011, 0.9857, 0.7953], ["O", 0.9276, 0.542, 0.8908], ["Y", 0.7561, 0.242, 0.5378], ["Y", 0.9248, 0.4992, 0.8173], ["O", 0.5362, 0.2344, 0.7888], ["Y", 0.9543, 0.1727, 0.6195], ["O", 0.6696, 0.475, 0.7561], ["Y", 0.388, 0.4514, 0.5827], ["O", 0.7866, 0.6432, 0.8228], ["O", 0.627, 0.6144, 0.4418], ["O", 0.3293, 0.7793, 0.6554], ["O", 0.0592, 0.6659, 0.8239], ["O", 0.1027, 0.0191, 0.6173], ["O", 0.5692, 0.6013, 0.8687], ["O", 0.2343, 0.7059, 0.4719], ["O", 0.82, 0.5071, 0.5318], ["O", 0.2382, 0.0534, 0.9596], ["Y", 0.1013, 0.6792, 0.8949], ["O", 0.126, 0.6242, 0.9825], ["Y", 0.2654, 0.2521, 0.9412], ["Y", 0.5819, 0.4812, 0.6916], ["Y", 0.9233, 0.3355, 0.9061], ["O", 0.4526, 0.5609, 0.7932], ["O", 0.4509, 0.1093, 0.6507], ["O", 0.981, 0.5228, 0.7491]]}, "structure_after_r2scan": {"lattice_angstrom": [[10.88, 0.0, 0.0], [0.0, 10.88, 0.0], [0.0, 0.0, 31.689]], "sites_fractional": [["Si", 0.0215, 0.0166, 0.4344], ["Si", 0.2206, 0.2318, 0.429], ["Si", 0.9838, 0.4804, 0.4289], ["Si", 0.2747, 0.7697, 0.427], ["Si", 0.4755, 0.9818, 0.4333], ["Si", 0.7749, 0.2736, 0.4289], ["Si", 0.5219, 0.5116, 0.4234], ["Si", 0.7186, 0.735, 0.4363], ["Si", 0.1209, 0.3742, 0.3845], ["Si", 0.3722, 0.1252, 0.3896], ["Si", 0.1263, 0.8787, 0.3884], ["Si", 0.377, 0.6252, 0.3841], ["Si", 0.6321, 0.3716, 0.384], ["Si", 0.8775, 0.1212, 0.3897], ["Si", 0.6218, 0.8779, 0.3904], ["Si", 0.8735, 0.6338, 0.3922], ["Si", 0.9967, 0.2453, 0.3431], ["Si", 0.2508, 0.0014, 0.3439], ["Si", 0.9998, 0.7513, 0.3457], ["Si", 0.2491, 0.4988, 0.3429], ["Si", 0.4984, 0.2477, 0.3443], ["Si", 0.75, 0.9995, 0.3455], ["Si", 0.5039, 0.7537, 0.3432], ["Si", 0.7545, 0.5063, 0.344], ["Si", 0.125, 0.125, 0.3004], ["Si", 0.375, 0.375, 0.3004], ["Si", 0.125, 0.625, 0.3004], ["Si", 0.375, 0.875, 0.3004], ["Si", 0.625, 0.125, 0.3004], ["Si", 0.875, 0.375, 0.3004], ["Si", 0.625, 0.625, 0.3004], ["Si", 0.875, 0.875, 0.3004], ["Si", 0.0, 0.0, 0.2575], ["Si", 0.25, 0.25, 0.2575], ["Si", 0.0, 0.5, 0.2575], ["Si", 0.25, 0.75, 0.2575], ["Si", 0.5, 0.0, 0.2575], ["Si", 0.75, 0.25, 0.2575], ["Si", 0.5, 0.5, 0.2575], ["Si", 0.75, 0.75, 0.2575], ["Si", 0.125, 0.375, 0.2146], ["Si", 0.375, 0.125, 0.2146], ["Si", 0.125, 0.875, 0.2146], ["Si", 0.375, 0.625, 0.2146], ["Si", 0.625, 0.375, 0.2146], ["Si", 0.875, 0.125, 0.2146], ["Si", 0.625, 0.875, 0.2146], ["Si", 0.875, 0.625, 0.2146], ["Si", 0.0, 0.25, 0.1717], ["Si", 0.25, 0.0, 0.1717], ["Si", 0.0, 0.75, 0.1717], ["Si", 0.25, 0.5, 0.1717], ["Si", 0.5, 0.25, 0.1717], ["Si", 0.75, 0.0, 0.1717], ["Si", 0.5, 0.75, 0.1717], ["Si", 0.75, 0.5, 0.1717], ["Si", 0.125, 0.125, 0.1287], ["Si", 0.375, 0.375, 0.1287], ["Si", 0.125, 0.625, 0.1287], ["Si", 0.375, 0.875, 0.1287], ["Si", 0.625, 0.125, 0.1287], ["Si", 0.875, 0.375, 0.1287], ["Si", 0.625, 0.625, 0.1287], ["Si", 0.875, 0.875, 0.1287], ["Si", 0.0006, 0.0001, 0.0843], ["Si", 0.2505, 0.2491, 0.0854], ["Si", 0.9951, 0.5047, 0.0856], ["Si", 0.2488, 0.749, 0.0854], ["Si", 0.5026, 0.9959, 0.0866], ["Si", 0.7507, 0.2526, 0.0858], ["Si", 0.4994, 0.5005, 0.084], ["Si", 0.7491, 0.7493, 0.0831], ["Si", 0.1232, 0.3795, 0.0444], ["Si", 0.3803, 0.1224, 0.0442], ["Si", 0.1242, 0.8715, 0.0406], ["Si", 0.3718, 0.6254, 0.0408], ["Si", 0.6265, 0.3752, 0.041], ["Si", 0.8749, 0.1282, 0.0422], ["Si", 0.6198, 0.8727, 0.0401], ["Si", 0.8715, 0.6223, 0.0377], ["Si", 0.9827, 0.2771, 0.0012], ["Si", 0.2783, 0.9758, 0.0023], ["Si", 0.0206, 0.727, 0.9962], ["Si", 0.2246, 0.5182, 0.9991], ["Si", 0.5218, 0.2288, 0.0], ["Si", 0.7267, 0.0238, 0.0015], ["Si", 0.4761, 0.764, 0.9956], ["Si", 0.7639, 0.4751, 0.9938], ["O", 0.8811, 0.3762, 0.4417], ["O", 0.7504, 0.5316, 0.6607], ["O", 0.2996, 0.6607, 0.886], ["O", 0.3906, 0.6057, 0.5364], ["O", 0.2217, 0.4451, 0.7748], ["Y", 0.4425, 0.0765, 0.5396], ["O", 0.6489, 0.6821, 0.5741], ["O", 0.0144, 0.3697, 0.6693], ["O", 0.5176, 0.0304, 0.479], ["O", 0.273, 0.7901, 0.7793], ["O", 0.4108, 0.3914, 0.8643], ["Al", 0.3643, 0.4892, 0.7535], ["O", 0.468, 0.8791, 0.5615], ["O", 0.7841, 0.2682, 0.6061], ["Y", 0.615, 0.5672, 0.5166], ["O", 0.2337, 0.1964, 0.6934], ["Y", 0.0352, 0.9539, 0.5458], ["Y", 0.4345, 0.1881, 0.7148], ["Y", 0.6763, 0.8735, 0.5479], ["O", 0.0972, 0.9296, 0.7138], ["Y", 0.2729, 0.5055, 0.4837], ["O", 0.4704, 0.4664, 0.4689], ["O", 0.1257, 0.6503, 0.6841], ["O", 0.3739, 0.8728, 0.9813], ["O", 0.9135, 0.1373, 0.8833], ["O", 0.8288, 0.8297, 0.8775], ["O", 0.1798, 0.4469, 0.5421], ["O", 0.3484, 0.2397, 0.5699], ["Y", 0.5751, 0.4234, 0.8231], ["Y", 0.113, 0.8369, 0.6545], ["O", 0.1076, 0.8762, 0.882], ["O", 0.6618, 0.8993, 0.6284], ["Y", 0.1639, 0.2381, 0.5344], ["Y", 0.5287, 0.7452, 0.6272], ["O", 0.4212, 0.9292, 0.8492], ["O", 0.4024, 0.0057, 0.7478], ["Y", 0.2788, 0.9674, 0.8946], ["O", 0.8723, 0.3688, 0.9811], ["O", 0.1254, 0.2731, 0.6038], ["Al", 0.2927, 0.6097, 0.6643], ["O", 0.8405, 0.0375, 0.6603], ["O", 0.2598, 0.2976, 0.4735], ["O", 0.9166, 0.7833, 0.6563], ["Y", 0.9344, 0.5745, 0.68], ["Y", 0.143, 0.6389, 0.757], ["O", 0.7948, 0.9673, 0.9617], ["O", 0.93, 0.2035, 0.7462], ["O", 0.6248, 0.1267, 0.9855], ["O", 0.0567, 0.523, 0.4713], ["Y", 0.1958, 0.9862, 0.7683], ["Y", 0.8913, 0.9808, 0.7308], ["Y", 0.3027, 0.7951, 0.5315], ["Y", 0.6848, 0.6774, 0.7603], ["Y", 0.9636, 0.1682, 0.8173], ["O", 0.6282, 0.2528, 0.6919], ["Y", 0.0991, 0.3097, 0.7298], ["O", 0.9826, 0.7716, 0.9492], ["O", 0.7947, 0.3288, 0.8221], ["O", 0.5179, 0.693, 0.9537], ["Al", 0.8241, 0.8925, 0.6316], ["O", 0.2354, 0.4927, 0.631], ["O", 0.2387, 0.0194, 0.5372], ["Al", 0.096, 0.4209, 0.6237], ["O", 0.7291, 0.0515, 0.7691], ["O", 0.4187, 0.3831, 0.719], ["O", 0.5493, 0.8117, 0.7827], ["Y", 0.0129, 0.5806, 0.5387], ["O", 0.5727, 0.6995, 0.7003], ["O", 0.9764, 0.5182, 0.6049], ["O", 0.849, 0.7916, 0.752], ["Y", 0.4355, 0.5322, 0.9168], ["Y", 0.9166, 0.8055, 0.8176], ["Y", 0.7601, 0.4769, 0.5961], ["O", 0.4537, 0.2841, 0.959], ["O", 0.1152, 0.7624, 0.5553], ["Y", 0.4196, 0.7268, 0.8324], ["O", 0.8591, 0.9075, 0.5771], ["Y", 0.7273, 0.2568, 0.7548], ["O", 0.7201, 0.771, 0.4866], ["O", 0.1653, 0.1813, 0.7876], ["O", 0.713, 0.5127, 0.9478], ["Y", 0.9316, 0.9556, 0.9153], ["O", 0.3749, 0.8709, 0.4461], ["O", 0.267, 0.455, 0.9544], ["O", 0.1188, 0.1305, 0.4466], ["O", 0.3273, 0.611, 0.7198], ["O", 0.7191, 0.2277, 0.4729], ["O", 0.9665, 0.1608, 0.55], ["Y", 0.7499, 0.649, 0.8946], ["O", 0.5867, 0.4201, 0.5631], ["Y", 0.545, 0.0169, 0.7987], ["O", 0.2548, 0.1626, 0.8827], ["Y", 0.2633, 0.1363, 0.6289], ["O", 0.4533, 0.5553, 0.6397], ["Y", 0.6476, 0.1182, 0.6353], ["O", 0.0512, 0.342, 0.849], ["O", 0.6401, 0.0881, 0.5622], ["Y", 0.4176, 0.8019, 0.7274], ["Y", 0.2473, 0.3093, 0.8335], ["O", 0.9804, 0.9578, 0.4787], ["O", 0.0522, 0.2508, 0.9556], ["O", 0.9996, 0.9783, 0.7944], ["O", 0.9262, 0.5341, 0.8893], ["Y", 0.7715, 0.2213, 0.537], ["Y", 0.9231, 0.4919, 0.8159], ["O", 0.5358, 0.2266, 0.7864], ["Y", 0.9578, 0.1777, 0.6242], ["O", 0.6728, 0.4673, 0.7542], ["Y", 0.3858, 0.4487, 0.5821], ["O", 0.7834, 0.6346, 0.8219], ["O", 0.6262, 0.6121, 0.4411], ["O", 0.3278, 0.7736, 0.6547], ["O", 0.0549, 0.66, 0.8223], ["O", 0.0983, 0.0143, 0.6183], ["O", 0.568, 0.5955, 0.8681], ["O", 0.2347, 0.7058, 0.4716], ["O", 0.8201, 0.5105, 0.5315], ["O", 0.232, 0.0457, 0.9593], ["Y", 0.0991, 0.6748, 0.8939], ["O", 0.1256, 0.6224, 0.9816], ["Y", 0.2614, 0.2455, 0.944], ["Y", 0.5822, 0.4729, 0.6906], ["Y", 0.9242, 0.3279, 0.905], ["O", 0.4589, 0.5591, 0.7903], ["O", 0.452, 0.1045, 0.6494], ["O", 0.9837, 0.5094, 0.7469]]}, "definitions": "The barrier for holes is the channel's valence edge less the insulator's, and that for electrons is the insulator's conduction edge less the channel's. By our own rule, the glass's valence edge passes over one filled level for every 20 anions, which in oxides usually puts it 0.2 to 0.7 eV under the highest, and with nitrogen can put it further. Its conduction edge passes over up to as many empty levels that are spread over fewer than ten atoms.", "run_times": ["r²SCAN and HSE06 on the channel's crystal in our DFT code (8 atoms): 26 s on 16 vCPUs (Intel Xeon).", "melt, quench and vibrations of the glass with PET-MAD, 6 runs (100 atoms): 1,407 to 1,757 s each on 4 vCPUs (AMD EPYC).", "r²SCAN relaxation of the glass in our DFT code, 6 runs (100 atoms): 154 to 314 s each on 16 vCPUs (AMD EPYC).", "levels of the glass in our DFT code, once with HSE06 and twice with dielectric-dependent PBE0, 6 runs (100 atoms): 286 to 358 s each on 16 vCPUs (AMD EPYC, Intel Xeon).", "melt and quench of the insulator on the channel with PET-MAD, 10 runs (214 atoms): 982 to 1,627 s each on 16 vCPUs (AMD EPYC).", "r²SCAN relaxation of the stack in our DFT code, 10 runs (214 atoms): 129 to 300 s each on 16 vCPUs (AMD EPYC, Intel Xeon)."]}